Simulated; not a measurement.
{"formula": "HfCuZn4", "space_group": "P4/mmm", "property": "electric field gradients and quadrupole couplings", "method": {"name": "r²SCAN", "program": "dft", "known_error": "In our tests on 74 crystals, 83 quadrupole couplings of various elements lay typically 10% from the measured ones, and within 25% four times in five, though small ones can be far off."}, "notes": ["The gradients are for atoms at rest. Vzz is the tensor's principal value of largest size. A coupling is the size of eQVzz/h, for the isotope's tabulated quadrupole moment Q (Stone, IAEA, INDC(NDS)-0833, 2021). A site's number counts its element's sites in the structure's order.", "Spin–orbit coupling is left out, which can move the gradients at and beside Hf. In our tests it moved some heavy elements' by next to nothing, and Bi's in Bi₂Se₃ by over half."], "caution": "Some of these results are doubtful; see the notes after them.", "values": {"sites": {"Hf": {"Vzz_1e21_V_per_m2": 9.86, "asymmetry": 0.0, "isotope": "177Hf", "quadrupole_coupling_size_MHz": 804, "highest_NQR_line_MHz": 172}, "Cu": {"Vzz_1e21_V_per_m2": -0.03}, "Zn1": {"Vzz_1e21_V_per_m2": -0.61, "asymmetry": 0.0, "isotope": "67Zn", "quadrupole_coupling_size_MHz": 1.81, "highest_NQR_line_MHz": 0.542}, "Zn2": {"Vzz_1e21_V_per_m2": -1.96, "asymmetry": 0.0, "isotope": "67Zn", "quadrupole_coupling_size_MHz": 5.78, "highest_NQR_line_MHz": 1.73}}}, "structure": {"cell": {"a": 2.984, "c": 9.865}, "sites": [["Hf", "1a", 0, 0, 0], ["Cu", "1d", 0.5, 0.5, 0.5], ["Zn", "2g", 0, 0, 0.3563], ["Zn", "2h", 0.5, 0.5, 0.1991]], "relaxed_in": "r²SCAN", "starting_structure": "a calculated one from the Alexandria database"}, "ground_state": {"method": "r²SCAN", "program": "dft", "energy_above_hull_meV_per_atom": 78, "magnetic_order": "none"}, "notes_on_the_results": {"notes": ["By Löwdin's projections, Cu's d orbitals hold 9.83 electrons, and dxy + dx²−y² − (dxz + dyz)/2 − dz² is 0.00, with z along the axis of Vzz. These counts move charge from anions to cations, so they compare only between sites with like neighbours, and to about 0.03 electron. A positive imbalance makes Vzz more positive, but uneven p orbitals, which aren't counted, often outweigh it.", "At Hf, Zn1 and Zn2, a coarser mesh of k-points may change the gradient by up to a quarter, or by 0.04 × 10²¹ V/m² where it is small.", "At Cu the asymmetry comes out as 0.00, with Vzz along c, and 63Cu's coupling and highest NQR line as 0.15 and 0.075 MHz. Only Vzz is given as a value, and it shows only that the gradient is near zero, since in a metal so small a one may be mostly the k-mesh's noise."]}, "run_times": {"this_property": ["r²SCAN single point with electric field gradients (6 atoms, 4,332 k-points): 11 s on 16 vCPUs (AMD EPYC).", "r²SCAN single point with electric field gradients (6 atoms, 2,250 k-points): 26 s on 4 vCPUs (AMD EPYC).", "r²SCAN single point (6 atoms, 972 k-points): 19 s on 4 vCPUs (Intel Xeon).", "Together these used 5.9 vCPU-minutes."]}}